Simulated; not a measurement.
{"formula": "BaGe6N8", "space_group": "Imm2", "property": "Seebeck coefficient against doping and temperature", "of": {"carriers": "holes"}, "method": {"name": "Boltzmann equation at a constant relaxation time, on r²SCAN's bands with spin–orbit coupling", "program": "The DFT code and BoltzTraP2 26.3.1", "known_error": "In our only tests with gaps over 1 eV in r²SCAN, on three oxides and TiCoSb, whose gaps reach 2.2 eV, it fell short of all 14 measured coefficients, typically by a third."}, "notes": ["BoltzTraP2 interpolated the bands from 242 k-points that symmetry leaves distinct, and misses further points near the edges by about 1 meV.", "Each mass is that of one parabolic band with as many holes and the same conductivity or Seebeck coefficient.", "The values without an axis are for grains of all orientations side by side.", "While one sign of carrier conducts, the coefficient depends on how the relaxation time changes with energy, and not on its length. The second set of values has scattering in proportion to the density of states, which in doped crystals missed measurements by more, nearly always falling short, and sometimes had the wrong sign.", "Doping only moves the Fermi level in the static crystal's bands, which is crude at 10²¹ per cm³. Phonon drag and polarons are left out, and whether the crystal can be so doped or so heated isn't calculated.", "The remaining notes are on the crystal's structure and ground state.", "The gap in r²SCAN is typically 20 to 30% too narrow, by our tests."], "caution": "Some of these results are doubtful; see the notes after them.", "structure": {"cell": {"a": 8.325, "b": 9.773, "c": 5.105}, "sites": [["Ba", "2a", 0, 0, 0], ["Ge", "4d", 0, 0.3748, 0.4695], ["Ge", "8e", 0.2038, 0.3406, 0.9787], ["N", "4c", 0.2018, 0, 0.5572], ["N", "4d", 0, 0.3113, 0.1279], ["N", "8e", 0.185, 0.3061, 0.622]], "relaxed_in": "r²SCAN", "starting_structure": "a guess, made by putting other elements into another crystal's structure, and relaxing or resizing it with learned potentials"}, "values": {"net_doping_per_cm3": [1e+18, 1e+19, 1e+20, 1e+21], "seebeck_coefficient_microvolt_per_K": {"300 K": [677, 479, 286, 120], "600 K": [759, 560, 363, 169], "900 K": [794, 596, 398, 200]}, "seebeck_coefficient_with_scattering_by_density_of_states_microvolt_per_K": {"300 K": [590, 393, 202, 60], "600 K": [699, 500, 304, 125], "900 K": [753, 555, 358, 167]}, "seebeck_coefficient_by_axis_microvolt_per_K": {"a": {"300 K": [683, 485, 292, 121], "600 K": [757, 559, 361, 165], "900 K": [786, 587, 388, 189]}, "b": {"300 K": [633, 435, 243, 93], "600 K": [747, 549, 353, 175], "900 K": [824, 626, 429, 244]}, "c": {"300 K": [688, 490, 298, 130], "600 K": [778, 580, 383, 191], "900 K": [822, 623, 425, 230]}}, "conductivity_over_relaxation_time_1e18_per_ohm_m_s": {"300 K": [0.017, 0.17, 1.6, 14], "600 K": [0.012, 0.12, 1.1, 10], "900 K": [0.0086, 0.086, 0.85, 7.7]}, "conductivity_over_relaxation_time_by_axis_1e18_per_ohm_m_s": {"a": {"300 K": [0.038, 0.38, 3.8, 33], "600 K": [0.027, 0.27, 2.7, 24], "900 K": [0.02, 0.2, 2.0, 18]}, "b": {"300 K": [0.0068, 0.067, 0.62, 3.7], "600 K": [0.0036, 0.036, 0.35, 2.9], "900 K": [0.0028, 0.028, 0.28, 2.5]}, "c": {"300 K": [0.005, 0.05, 0.49, 4.4], "600 K": [0.0039, 0.039, 0.39, 3.6], "900 K": [0.0032, 0.032, 0.32, 3.0]}}, "fermi_level_below_the_valence_band_top_eV": {"300 K": [-0.14, -0.08, -0.01, 0.07], "600 K": [-0.34, -0.22, -0.1, 0.03], "900 K": [-0.57, -0.39, -0.21, -0.02]}, "conductivity_mass_in_electron_masses": {"300 K": [1.7, 1.7, 1.7, 2.1], "600 K": [2.4, 2.4, 2.5, 2.8], "900 K": [3.3, 3.3, 3.3, 3.6]}, "seebeck_mass_in_electron_masses": {"300 K": [4.1, 4.1, 4.2, 4.5], "600 K": [3.9, 3.9, 3.9, 3.6], "900 K": [3.4, 3.4, 3.4, 3.2]}, "highest_power_factor_over_relaxation_time_1e10_W_per_m_K2_s": {"300 K": 21, "600 K": 29, "900 K": 31}, "doping_at_that_power_factor_per_cm3": {"300 K": 6e+20, "600 K": 8e+20, "900 K": 1e+21}, "seebeck_coefficient_at_that_power_factor_microvolt_per_K": {"300 K": 153, "600 K": 185, "900 K": 200}, "gap_of_these_bands_eV": 3.44}, "ground_state": {"method": "r²SCAN", "program": "dft", "energy_above_hull_meV_per_atom": 0, "magnetic_order": "none"}, "notes_on_the_results": {"notes": ["The bands have a gap of 3.44 eV, against a gap of 3.44 eV without spin–orbit coupling.", "Within 0.3 eV of their top, the valence bands have maxima at the zone-boundary point k = (0.5, 0.5, 0) (2 valleys), at the zone-boundary point k = (0, 0.5, 0.5) (2 valleys, 0.06 eV lower), at a point near k = (0.21, 0.39, 0.37) (2 valleys, in one spin–orbit branch, 0.25 eV lower) and at the zone-boundary point k = (0, 0.5, 0.5) (2 valleys, in one spin–orbit branch, 0.25 eV lower). Here k is in the reciprocal axes of the conventional cell. Valleys with a barrier of under 15 meV between them count as one. Where the coupling parts the spins, a valley that is named for a point may lie beside it.", "The highest power factor is sought among the dopings of 10¹⁷ to 10²¹ per cm³ that give the coefficient the carriers' own sign, and leave the Fermi level within 0.5 eV of the gap. At 900 K it is still rising at one of those limits."]}, "run_times": {"this_property": ["r²SCAN+SOC single point with band energies, 3 runs (15 atoms, 45 k-points): from 23 s (bands at 42 k-points) to 65 s (bands at 172 k-points) on 16 vCPUs (AMD EPYC), summing to 2.0 min.", "BoltzTraP2, band interpolation and Boltzmann transport (15 atoms, 18 bands, 242 irreducible k-points): 9 s on 4 vCPUs (AMD EPYC).", "BoltzTraP2, band interpolation and search for valleys (15 atoms, 18 bands, 242 irreducible k-points): 4 s on 4 vCPUs (AMD EPYC).", "Together these used 33 vCPU-minutes."]}}